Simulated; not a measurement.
{"formula": "Li2IrO3", "space_group": "C2/m", "property": "a calculation that gave no result", "of": {"calculation": "a Mössbauer calculation", "settings": {"element": "Ir"}}, "method": {"name": "a Mössbauer calculation, for the crystal as relaxed in r²SCAN", "program": "dft"}, "notes": ["The remaining notes are on the crystal's structure and ground state.", "With spin–orbit coupling a gap in r²SCAN is usually too narrow, so it needn't be nearer the real one than the gap without.", "r²SCAN can choose the wrong magnetic order, or give one to a crystal that really has none."], "caution": "The crystal's structure or ground state is in some doubt; see the notes after the results.", "structure": {"cell": {"a": 5.051, "b": 8.872, "c": 5.097, "beta": 108.97}, "sites": [["Li", "2a", 0, 0, 0], ["Li", "2d", 0, 0.5, 0.5], ["Li", "4g", 0, 0.3426, 0], ["Ir", "4h", 0, 0.17, 0.5], ["O", "4i", 0.2334, 0, 0.7318], ["O", "8j", 0.25, 0.1702, 0.2613]], "relaxed_in": "r²SCAN", "starting_structure": "a calculated one from the Open Quantum Materials Database"}, "ground_state": {"method": "r²SCAN", "program": "dft", "energy_above_hull_meV_per_atom": 17, "magnetic_order": "antiferromagnetic", "kind_of_order_is_decided_in_this_method": false}, "notes_on_the_results": {"notes": ["The electrons settled in another state when they were calculated again.", "The remaining notes are on the crystal's structure and ground state.", "The crystal lies 17 meV per atom above another structure of this formula, one built by analogy with a form of Li₂RhO₃, in space group C2/m too, with much the same sites.", "Another structure of this formula, one from the Materials Project in space group P-1, lies 8 meV per atom below the crystal.", "In the search of magnetic orders, one start lost its moments as it relaxed, and ended about 19 meV per atom below the ground state that is given, in another structure. So the crystal has a lower form.", "In its magnetic order, a distortion strains the crystal by up to 2.2% and shifts atoms by up to 0.06 Å, which is averaged out in the structure that is given.", "Without a U, the gap in r²SCAN of a compound with moments on an open d shell can be several times too narrow.", "The moments vanish in a run with spin–orbit coupling, so the magnetic order that is given may exist only without it."]}, "run_times": {"this_calculation": ["r²SCAN single point with electric field gradients (24 atoms, 500 k-points, spin-polarised, 800 eV cutoff): 3.9 min on 16 vCPUs (AMD EPYC)."]}}